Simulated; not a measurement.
{"formula": "Sr2Ag2Al", "space_group": "Fdd2", "property": "orbital make-up of the electronic states", "method": {"name": "r²SCAN, with Löwdin's projections of the states", "program": "our DFT code", "known_error": "In our tests on 61 crystals, our DFT code and VASP agreed within 0.05 eV on a centre and 1 point on a share nine times in ten, but another choice of orbitals often changes a share by 10 to 60% of itself, and typically moves a centre by 0.1 eV, or by 0.3 for an early metal's d and 0.7 for a metal's p."}, "notes": ["Our DFT code projects the states on free atoms' orbitals, made orthogonal by Löwdin's method, and our own script averages over energy, so counts and shares are approximate.", "A shell's centre is the mean energy of the middle 80% of its filled states, over all its element's atoms, and its marks are the means around their 10% and 90% points. Its count includes its share of the bonds, so a formally empty shell has one too.", "Energies are from the Fermi level, and states are counted down to −12 eV, or −17 for Al 3p. A shell may have gaps between its marks, so its centre is a mean and needn't be a level. Weight in a distant band can pull a mark far out, and the centre too.", "Densities of states are of both spins, and are converged to about 5%, except beside narrow peaks and in dips. Those at the Fermi level are averaged over about 0.1 eV, so beside a steep edge they take in its tail.", "The rest of the states lies in shells that aren't named, such as most elements' outer s, or in no orbital, as between the atoms. Most metals' empty p shells aren't projected on, so their neighbours' counts and shares take in part of that weight.", "The empty d shell of Sr is projected on for the shares, and not for the counts.", "The d shell of Sr is wide enough to take in part of the neighbours' states, so its weight at the Fermi level can be too high."], "caution": "The crystal's structure or ground state is in some doubt; see the notes after the results.", "values": {"filled_shells": {"Ag 4d": {"electrons_per_atom": 9.9, "centre_eV": -5.21, "lower_mark_eV": -5.8, "upper_mark_eV": -4.7}, "Al 3p": {"electrons_per_atom": 3.2, "centre_eV": -1.81, "lower_mark_eV": -4.8, "upper_mark_eV": -0.4}}, "states_at_the_fermi_level_per_eV_per_atom": 0.77, "mean_states_per_eV_per_atom_in_ranges_from_the_fermi_level": {"−1.5 to 0 eV": 0.46, "−0.3 to 0 eV": 0.63, "0 to 0.3 eV": 0.61, "0 to 1.5 eV": 0.63}, "shares_at_the_fermi_level_percent": {"Sr 4d": 46, "Al 3p": 26, "Ag 4d": 3, "the rest": 25}, "states_at_the_fermi_level_per_eV_per_atom_of_its_element": {"Sr 4d": 0.88, "Ag 4d": 0.062, "Al 3p": 1.0}}, "structure": {"cell": {"a": 10.644, "b": 16.831, "c": 6.129}, "sites": [["Sr", "16b", 0.0837, 0.2013, 0], ["Ag", "16b", 0.0888, 0.1263, 0.4932], ["Al", "8a", 0, 0, 0.2635]], "relaxed_in": "r²SCAN", "starting_structure": "a calculated one, made by putting other elements into a structure from the Materials Project or the Crystallography Open Database and relaxing it with the learned potential PET-OMat"}, "ground_state": {"method": "r²SCAN", "program": "our DFT code", "energy_above_hull_meV_per_atom": 10, "magnetic_order": "none"}, "notes_on_the_results": {"notes": ["Within 1.5 eV of the Fermi level the density of states, per eV and atom and averaged over about 0.1 eV, is highest (0.79) at −0.05 eV. Within 1.5 eV of the Fermi level it is lowest (0.12) at −0.45 eV.", "The remaining notes are on the crystal's structure and ground state.", "Learned potentials relaxed some other structures of this formula and put them higher, and DFT didn't calculate them, so one may still be lower."]}, "run_times": {"this_property": ["Our DFT code, r²SCAN single point with density of states, 2 runs (10 atoms, 7×7×7 k-mesh, 13×13×13 k-mesh for the density of states): 94 s to 1.8 min each on 16 vCPUs (AMD EPYC).", "Of these, the runs added for the analysis of the shells (methods run: r²SCAN) used 29 vCPU-minutes.", "Of these, the runs added for the analysis of the Fermi level (methods run: r²SCAN) used 25 vCPU-minutes.", "A calculation may also rest on runs that weren't added for it."]}}